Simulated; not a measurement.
{"formula": "Mg8RhAg2", "space_group": "C2/m", "property": "electric field gradients and quadrupole couplings", "method": {"name": "r²SCAN", "program": "dft", "known_error": "In our tests on 74 crystals, 83 quadrupole couplings of various elements lay typically 10% from the measured ones, and within 25% four times in five, though small ones can be far off."}, "notes": ["The gradients are for atoms at rest. Vzz is the tensor's principal value of largest size. A coupling is the size of eQVzz/h, for the isotope's tabulated quadrupole moment Q (Stone, IAEA, INDC(NDS)-0833, 2021). A site's number counts its element's sites in the structure's order."], "caution": "Some of these results are doubtful; see the notes after them.", "structure": {"cell": {"a": 15.001, "b": 4.631, "c": 6.623, "beta": 112.15}, "sites": [["Mg", "4i", 0.1057, 0, 0.426], ["Mg", "4i", 0.1602, 0, 0.9223], ["Mg", "4i", 0.3229, 0, 0.7654], ["Mg", "4i", 0.4785, 0, 0.2186], ["Rh", "2a", 0, 0, 0], ["Ag", "4i", 0.3128, 0, 0.3287]], "relaxed_in": "r²SCAN", "starting_structure": "a calculated one from the Alexandria database"}, "values": {"sites": {"Mg1": {"Vzz_1e21_V_per_m2": 1.97, "asymmetry": 0.59, "Vzz_axis": "at 83° to its shortest bond (to Rh)", "isotope": "25Mg", "quadrupole_coupling_size_MHz": 9.5, "highest_NQR_line_MHz": 2.69}, "Mg2": {"Vzz_1e21_V_per_m2": -1.07, "asymmetry": 0.08, "Vzz_axis": "towards a neighbouring Rh", "isotope": "25Mg", "quadrupole_coupling_size_MHz": 5.16, "highest_NQR_line_MHz": 1.55}, "Mg3": {"Vzz_1e21_V_per_m2": -0.35, "asymmetry": 0.9, "Vzz_axis": "towards a neighbouring Mg", "isotope": "25Mg", "quadrupole_coupling_size_MHz": 1.7, "highest_NQR_line_MHz": 0.457}, "Mg4": {"Vzz_1e21_V_per_m2": -1.15, "asymmetry": 0.7, "Vzz_axis": "along b", "isotope": "25Mg", "quadrupole_coupling_size_MHz": 5.53, "highest_NQR_line_MHz": 1.54}, "Rh": {"Vzz_1e21_V_per_m2": -1.78, "asymmetry": 0.65}, "Ag": {"Vzz_1e21_V_per_m2": 3.95, "asymmetry": 0.58}}}, "ground_state": {"method": "r²SCAN", "program": "dft", "energy_above_hull_meV_per_atom": 40, "magnetic_order": "none"}, "notes_on_the_results": {"notes": ["At Mg3, a coarser mesh of k-points changes the gradient by 6%.", "At Rh and Ag, a coarser mesh of k-points may change the gradient by up to a quarter, or by 0.04 × 10²¹ V/m² where it is small.", "Where the asymmetry is near 1, Vzz's sign and axis say little."]}, "run_times": {"this_property": ["r²SCAN single point with electric field gradients, 2 runs (11 atoms): 8 s (432 k-points) and 18 s (960 k-points) on 16 vCPUs (AMD EPYC)."]}}